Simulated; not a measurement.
{"formula": "ZnGa2O4", "space_group": "Fd-3m", "property": "the optical frequencies, with the atoms that move in each", "method": {"name": "lattice dynamics at Γ, starting from the crystal as relaxed in vdW-DF3-opt2", "program": "VASP 6.6.1", "run_in": "vdW-DF3-opt2", "as_run": ["VASP calculated the vibrations at Γ from displacements in vdW-DF3-opt2, for the relaxed crystal."], "in_general": "The harmonic frequencies at the zone centre of the primitive cell are calculated in the ground state's own method and magnetic order, for a metal or an insulator. They leave out the longitudinal shift, anharmonicity and the rest of the zone, so they can't show that a crystal is stable. Against 15 or more crystals' measurements, r²SCAN's and HSE06's highest frequency was typically 2 or 3% off, more if soft. Our DFT code gives the force constants, or VASP the forces on displaced atoms, from which our own scripts take them. The scripts impose the crystal's symmetry and the acoustic sum rule, and find the modes."}, "notes": ["VASP calculated the vibrations at Γ from displacements in vdW-DF3-opt2, for the relaxed crystal."], "values": {"lowest_optical_vibration_at_Γ_in_cm⁻¹": 125, "highest_vibration_at_Γ_without_the_longitudinal_shift_in_cm⁻¹": 675}, "structure": {"origin_choice": 2, "cell": {"a": 8.392}, "sites": [["Zn", "8a", 0.125, 0.125, 0.125], ["Ga", "16d", 0.5, 0.5, 0.5], ["O", "32e", 0.2614, 0.2614, 0.2614]], "relaxed_in": "vdW-DF3-opt2", "starting_structure": "a calculated one from the Materials Project"}, "notes_on_the_results": {"notes": ["Optical vibrations at Γ in cm⁻¹, each with the element that has the largest share of its kinetic energy: 125 (×3, 94% Ga), 166 (×3, 54% Zn), 177 (×3, 95% Zn), 208 (×2, 99% Ga), 318 (×3, 100% O), 319 (×3, 70% Ga), 351 (×2, 100% O), 378 (×3, 67% O), 390 (99% Ga), 403 (×3, 94% O), 443 (×3, 95% O), 526 (×2, 99% O), 534 (×3, 91% O), 575 (×3, 99% O), 663 (99% O), 675 (100% O). In a polar crystal these are the transverse frequencies.", "Each element's frequency in cm⁻¹, if one of its atoms moved in every primitive cell, all in step, with the other atoms held, as a root mean square over sites and directions: Zn 201, Ga 254 and O 461. The root mean square of all the frequencies at Γ, with the three acoustic ones as zero, is 382 cm⁻¹."]}, "run_times": {"this_calculation": ["VASP, vdW-DF3-opt2 forces in one displaced cell for Γ phonons, 4 runs (14 atoms, 5×5×5 k-mesh): 1.9 to 2.4 min each on 16 vCPUs (AMD EPYC), summing to 8.6 min."]}}